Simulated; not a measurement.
{"formula": "Rb2KInF6", "space_group": "I4/m", "property": "infrared spectrum", "method": {"name": "r²SCAN, from the harmonic vibrations at Γ and the Born charges", "program": "dft", "known_error": "In our tests of r²SCAN on 200 measured infrared and Raman lines of 41 crystals, half of the frequencies were within 1.6% and nine in ten within 7%, soft ones worst, but no intensity was compared with a measurement."}, "notes": ["By symmetry, the optical modes are 3Ag + 3Bg + 3Eg, seen in Raman spectra alone; 4Au + 5Eu, seen in infrared spectra alone; and Bu, seen in neither.", "Only a few kinds of bond are examined in naming a mode's motion, so it may also stretch others.", "The lines are at their harmonic, transverse frequencies, and a negative one is imaginary. Stability away from Γ wasn't calculated. Intensities are areas, averaged over directions and for a mole of the formula as it's written. A relative one has the largest as 100, and is null where symmetry forbids the line. Brackets give the direction of the field that is absorbed. Only the main shares of the kinetic energy are given.", "The remaining notes are on the crystal's structure and ground state.", "The gap of a halide in r²SCAN is typically 25 to 35% too narrow, by our tests."], "caution": "Some of these results are doubtful; see the notes after them.", "values": {"infrared_active_lines": 9, "strongest_line_cm-1": 449, "its_intensity_km_per_mol": 511, "total_intensity_km_per_mol": 1572, "highest_polar_longitudinal_frequency_cm-1": 492, "lines": [{"frequency_cm-1": -14, "symmetry": "Eg", "relative_intensity": null, "raman_active": true, "kinetic_energy": "F 70%, Rb 30%", "motion": "turns InF₆ groups"}, {"frequency_cm-1": 66, "symmetry": "Eu (⊥ c)", "relative_intensity": 29, "raman_active": false, "kinetic_energy": "Rb 57%, F 27%"}, {"frequency_cm-1": 81, "symmetry": "Eg", "relative_intensity": null, "raman_active": true, "kinetic_energy": "Rb 70%, F 30%"}, {"frequency_cm-1": 88, "symmetry": "Bg", "relative_intensity": null, "raman_active": true, "kinetic_energy": "Rb 100%"}, {"frequency_cm-1": 101, "symmetry": "Au (∥ c)", "relative_intensity": 10, "raman_active": false, "kinetic_energy": "Rb 61%, In 19%"}, {"frequency_cm-1": 114, "symmetry": "Ag", "relative_intensity": null, "raman_active": true, "kinetic_energy": "F 100%", "motion": "turns InF₆ groups"}, {"frequency_cm-1": 118, "symmetry": "Eu (⊥ c)", "relative_intensity": 4, "raman_active": false, "kinetic_energy": "F 82%", "motion": "bends InF₆ groups"}, {"frequency_cm-1": 150, "symmetry": "Bu", "relative_intensity": null, "raman_active": false, "kinetic_energy": "F 100%", "motion": "bends InF₆ groups"}, {"frequency_cm-1": 162, "symmetry": "Eu (⊥ c)", "relative_intensity": 40, "raman_active": false, "kinetic_energy": "K 47%, F 43%"}, {"frequency_cm-1": 168, "symmetry": "Au (∥ c)", "relative_intensity": 31, "raman_active": false, "kinetic_energy": "K 65%, F 35%"}, {"frequency_cm-1": 202, "symmetry": "Eg", "relative_intensity": null, "raman_active": true, "kinetic_energy": "F 100%", "motion": "bends InF₆ groups"}, {"frequency_cm-1": 210, "symmetry": "Au (∥ c)", "relative_intensity": 15, "raman_active": false, "kinetic_energy": "F 42%, In 38%, K 19%", "motion": "bends InF₆ groups"}, {"frequency_cm-1": 211, "symmetry": "Eu (⊥ c)", "relative_intensity": 27, "raman_active": false, "kinetic_energy": "F 39%, In 32%, K 28%", "motion": "bends InF₆ groups"}, {"frequency_cm-1": 217, "symmetry": "Bg", "relative_intensity": null, "raman_active": true, "kinetic_energy": "F 100%", "motion": "bends InF₆ groups"}, {"frequency_cm-1": 381, "symmetry": "Bg", "relative_intensity": null, "raman_active": true, "kinetic_energy": "F 100%", "motion": "stretches In–F antisymmetrically"}, {"frequency_cm-1": 381, "symmetry": "Ag", "relative_intensity": null, "raman_active": true, "kinetic_energy": "F 100%", "motion": "stretches In–F antisymmetrically"}, {"frequency_cm-1": 448, "symmetry": "Au (∥ c)", "relative_intensity": 51, "raman_active": false, "kinetic_energy": "F 83%, In 16%", "motion": "stretches In–F antisymmetrically"}, {"frequency_cm-1": 449, "symmetry": "Eu (⊥ c)", "relative_intensity": 100, "raman_active": false, "kinetic_energy": "F 82%, In 17%", "motion": "stretches In–F antisymmetrically"}, {"frequency_cm-1": 499, "symmetry": "Ag", "relative_intensity": null, "raman_active": true, "kinetic_energy": "F 100%", "motion": "stretches In–F symmetrically"}]}, "structure": {"cell": {"a": 6.35, "c": 9.264}, "sites": [["Rb", "4d", 0, 0.5, 0.25], ["K", "2a", 0, 0, 0], ["In", "2b", 0, 0, 0.5], ["F", "4e", 0, 0, 0.2748], ["F", "8h", 0.2148, 0.3396, 0]], "relaxed_in": "r²SCAN", "starting_structure": "a measured one from the Crystallography Open Database"}, "ground_state": {"method": "r²SCAN", "program": "dft", "energy_above_hull_meV_per_atom": 0, "magnetic_order": "none"}, "notes_on_the_results": {"notes": ["The Born charges, as means over directions and each element's atoms, are 1.21 for Rb, 1.21 for K, 2.90 for In and −1.09 for F. A line's dipole needn't follow from the mean Born charges, since their principal values run from −1.45 to −0.88 for F.", "The lowest vibration at Γ, at 14i cm⁻¹, is too near zero to tell whether the crystal would distort."]}, "run_times": {"this_property": ["r²SCAN DFPT Γ-point phonons, permittivity and Born charges with their ground state (10 atoms, 4×4×4 k-mesh, further k-points of its own for the field's response): 21 s on 16 vCPUs (AMD EPYC)."]}}